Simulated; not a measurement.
{"material": "amorphous SiO₂/largely crystalline HfO₂ with an oxide layer of 50% Pb and 50% Ti", "family": "dipole layers between amorphous silica and largely crystalline hafnia", "design": {"dopant": "Ti", "codopant": "Pb", "share": 50}, "added_cations_1e14_per_cm2": {"Pb": 3.63, "Ti": 3.63}, "method": "Learned potentials made this structure. NEP89 quenched the two films, and PET-MAD relaxed them, and then, with every mass set to 25 u, melted the middle of the stack at 5000 K, held it at 3200 K for 4.5 ps, cooled it to 1400 K in 9 ps and then to 100 K, and relaxed it. r²SCAN at 500 eV (PAW, Γ point, dipole correction) then relaxed it for up to 12 steps, towards 0.12 eV/Å. Atoms tagged 0 stayed where the potentials put them, and those tagged 2 moved as one body. The undoped stacks' and crystalline oxides' values were calculated beforehand in the DFT code, with the same PAW files. A threshold shift is the vacuum step of a blank, which is the same stack with a layer of HfO₂, less this stack's.", "check_against_measurements": "This method missed its check: for six elements, differences between mean shifts were 0.32 V off, where 0.25 was allowed and predicting no change gives 0.44. That supports a large change's direction, and not its size. The other quantities are unchecked. No measured shift was compared for Pb. Measured with Ti alone, in other stacks: about +0.25 V for 1 nm of its oxide (Maeng et al., Applied Physics Letters 96, 082905, 2010).", "limits": "There is no silicon channel, gate metal or fixed charge, and the layer was put at the interface by hand. The potentials have no explicit long-range electrostatics. PET-MAD's energies favour large dipoles more than r²SCAN's do, so it probably exaggerates differences between layers. The slab's free faces can set its gap. The melt's height is fixed by an assumed volume for each oxide, which the added thickness mostly repeats.", "note": "This is one small glass. Its step scatters from glass to glass by 0.6 to 1.2 V, depending on the layer, so only the mean of many is a prediction. A state's shares are as the DFT code divides it among the atoms, and another division would give other shares.", "zero_of_the_shifts": "The blank only adds HfO₂ to HfO₂, which should shift nothing, yet its vacuum step lies 0.26 ± 0.05 V from that of the stack with no layer, for an unknown cause. So the zero of these shifts is unsure by about that much, and those from the blank were mostly more negative than the measured ones.", "threshold_shift_of_all_cells_V": {"mean": -0.456, "standard_error": 0.061, "cells": 127, "mean_from_the_stack_with_no_layer": -0.196}, "r2SCAN": {"vacuum_step_hafnia_less_silica_eV": -1.815, "slab_gap_eV": 3.61, "highest_filled_state_shares": {"Si": 0.02, "O": 0.93, "Hf": 0.01, "Ti": 0.0, "Pb": 0.04}, "lowest_empty_state_shares": {"Si": 0.01, "O": 0.21, "Hf": 0.04, "Ti": 0.66, "Pb": 0.09}, "threshold_shift_V": -0.207, "largest_force_left_eV_per_angstrom": 0.089, "dopants": {"Pb": {"effective_coordination_number": 3.16, "oxygen_bond_angstrom": 2.308, "share_of_its_oxygens_on_Si": 0.46, "share_of_its_oxygens_on_Hf": 0.38}, "Ti": {"effective_coordination_number": 4.52, "oxygen_bond_angstrom": 1.874, "share_of_its_oxygens_on_Si": 0.53, "share_of_its_oxygens_on_Hf": 0.29}}, "Si_O_Si_bridges": 42, "oxygens_on_one_Si": 12, "O_O_bonds": 0}, "structure_from_the_learned_potentials": {"cell_angstrom": [10.5, 10.5, 30.0], "elements": "Si O Si O Si O Si Si O O O Si O Si O O O Si O O O O Si O Si O O O O Si O O O O O O Si Si Si Si Si O O O O O Si O O O O O O O O O Si O O O Si Si O O O Si O Si O O Si Si O O Hf Hf O O Hf O Hf O O O O Hf Hf O Hf O Hf O O Hf O O O O O Hf O Hf O O O O Hf O O O O Hf O O Hf O O Hf Hf O O Hf O Hf Hf O Hf O O O Hf O O O Hf O O O O O O Hf Hf O O O Ti O Ti O Pb O O Pb O O O Ti Pb O Ti O Pb O", "tags": "01010000111111011111110110011001001011101000011110000010000101001101001012122112212112211222111221112121111122121111221112221212122122122212122211111111111111111111", "positions_angstrom": [[3.743, 9.258, 7.58], [4.883, 3.496, 11.4], [0.996, 9.025, 6.739], [3.555, 1.354, 10.954], [5.669, 6.847, 7.746], [3.729, 0.395, 7.794], [1.188, 6.043, 6.419], [9.689, 3.949, 6.188], [8.814, 7.078, 13.781], [4.038, 6.228, 11.025], [8.751, 2.455, 10.792], [8.696, 1.228, 9.669], [1.634, 7.493, 10.625], [1.425, 3.834, 10.897], [6.398, 7.084, 9.172], [7.378, 5.03, 15.301], [2.018, 0.268, 12.889], [7.332, 3.477, 14.833], [0.131, 4.421, 10.172], [6.305, 6.765, 12.86], [7.434, 3.463, 13.161], [10.08, 9.755, 12.581], [3.985, 4.706, 6.541], [7.489, 9.137, 12.774], [2.061, 0.89, 11.386], [5.349, 4.508, 5.615], [6.988, 3.467, 7.449], [8.679, 10.36, 10.545], [1.2, 2.291, 11.411], [10.188, 5.199, 8.854], [9.614, 4.097, 7.815], [1.13, 8.774, 14.435], [8.946, 6.193, 9.138], [3.477, 3.138, 6.779], [1.849, 5.043, 11.914], [4.702, 2.614, 8.861], [8.585, 2.538, 12.439], [0.714, 10.116, 13.65], [4.003, 2.788, 10.273], [4.295, 1.884, 7.476], [8.566, 10.162, 12.162], [2.595, 9.152, 6.431], [4.532, 5.652, 7.791], [8.241, 4.316, 5.483], [0.747, 9.041, 8.35], [2.677, 3.655, 9.888], [2.546, 6.505, 11.59], [8.222, 7.376, 11.168], [2.717, 7.256, 13.022], [8.18, 1.117, 6.444], [0.695, 7.567, 6.072], [9.844, 1.242, 8.454], [0.072, 10.287, 6.251], [0.232, 5.026, 5.602], [1.574, 10.201, 10.424], [2.716, 5.594, 6.016], [6.854, 4.629, 6.297], [5.634, 1.477, 6.664], [7.288, 1.22, 8.855], [4.715, 4.913, 13.516], [9.772, 1.103, 6.802], [7.742, 7.527, 12.702], [5.046, 8.304, 7.244], [3.22, 8.6, 8.973], [6.928, 5.15, 10.743], [7.62, 6.419, 10.023], [6.85, 6.189, 6.807], [1.746, 8.797, 9.626], [0.929, 5.877, 8.03], [10.278, 2.436, 6.004], [2.039, 7.449, 14.463], [7.044, 1.832, 7.359], [4.256, 6.65, 18.677], [3.024, 3.104, 22.504], [5.566, 4.961, 19.029], [1.775, 6.596, 24.091], [5.878, 4.851, 24.515], [6.983, 8.476, 20.179], [3.065, 10.142, 20.283], [0.628, 4.847, 24.517], [1.776, 3.098, 24.091], [3.998, 1.346, 20.943], [8.273, 3.098, 22.505], [9.448, 8.329, 20.863], [9.201, 3.066, 18.832], [9.687, 8.346, 22.987], [7.025, 3.099, 24.091], [9.937, 2.912, 13.274], [2.987, 3.066, 20.227], [0.631, 8.347, 24.511], [4.438, 8.35, 22.986], [5.552, 10.1, 22.701], [3.927, 3.626, 18.578], [0.249, 4.729, 18.979], [1.062, 2.889, 19.694], [0.63, 1.349, 24.514], [8.272, 6.602, 22.504], [9.396, 1.349, 20.896], [2.805, 1.254, 18.906], [2.429, 0.385, 17.232], [3.071, 4.852, 24.463], [8.2, 6.557, 20.27], [0.301, 6.595, 22.701], [1.707, 5.824, 17.675], [4.082, 8.416, 20.889], [3.67, 4.366, 16.071], [7.959, 10.209, 20.474], [3.557, 9.391, 18.293], [0.303, 3.099, 22.701], [3.022, 10.098, 22.503], [1.05, 10.256, 19.921], [9.688, 4.847, 22.988], [6.957, 4.73, 20.463], [1.128, 8.935, 17.349], [10.425, 1.393, 18.996], [9.135, 10.142, 18.803], [8.322, 1.352, 24.463], [1.774, 10.097, 24.088], [2.622, 7.6, 17.583], [6.907, 1.344, 20.15], [1.823, 5.062, 20.246], [9.688, 1.349, 22.987], [5.88, 1.349, 24.516], [7.024, 6.6, 24.09], [8.015, 2.991, 20.422], [3.072, 8.349, 24.461], [3.135, 6.55, 20.478], [3.072, 1.351, 24.456], [1.807, 7.755, 19.613], [8.319, 4.85, 24.459], [4.438, 4.85, 22.988], [9.488, 4.888, 20.758], [8.323, 8.349, 24.463], [8.272, 10.1, 22.506], [0.04, 8.608, 19.116], [5.552, 3.099, 22.702], [3.023, 6.599, 22.504], [5.881, 8.352, 24.514], [3.835, 1.454, 16.364], [0.299, 10.098, 22.701], [6.221, 3.643, 17.73], [4.44, 1.349, 22.985], [7.026, 10.099, 24.092], [5.551, 6.601, 22.7], [9.727, 6.658, 18.865], [0.203, 0.677, 14.735], [4.706, 3.048, 16.832], [0.193, 4.11, 16.837], [10.37, 2.444, 15.029], [6.967, 6.403, 18.587], [5.956, 8.383, 18.228], [1.566, 3.241, 14.866], [8.118, 1.043, 12.847], [4.013, 2.812, 13.745], [1.196, 6.12, 14.915], [4.32, 4.827, 20.82], [3.153, 7.665, 15.64], [5.413, 5.301, 11.809], [5.507, 6.321, 14.969], [0.677, 1.321, 17.177], [1.736, 4.68, 16.011], [5.868, 2.848, 15.228], [9.199, 6.336, 15.745], [8.581, 2.683, 15.496]]}, "structure_after_r2SCAN": {"cell_angstrom": [10.5, 10.5, 30.0], "elements": "Si O Si O Si O Si Si O O O Si O Si O O O Si O O O O Si O Si O O O O Si O O O O O O Si Si Si Si Si O O O O O Si O O O O O O O O O Si O O O Si Si O O O Si O Si O O Si Si O O Hf Hf O O Hf O Hf O O O O Hf Hf O Hf O Hf O O Hf O O O O O Hf O Hf O O O O Hf O O O O Hf O O Hf O O Hf Hf O O Hf O Hf Hf O Hf O O O Hf O O O Hf O O O O O O Hf Hf O O O Ti O Ti O Pb O O Pb O O O Ti Pb O Ti O Pb O", "tags": "01010000111111011111110110011001001011101000011110000010000101001101001012122112212112211222111221112121111122121111221112221212122122122212122211111111111111111111", "positions_angstrom": [[3.743, 9.258, 7.58], [4.851, 3.644, 11.406], [0.996, 9.025, 6.739], [3.607, 1.433, 10.973], [5.669, 6.847, 7.746], [3.729, 0.395, 7.794], [1.188, 6.043, 6.419], [9.689, 3.949, 6.188], [8.733, 7.397, 13.85], [3.986, 6.376, 11.149], [8.639, 2.593, 10.673], [8.697, 1.3, 9.639], [1.605, 7.572, 10.687], [1.433, 3.88, 10.921], [6.398, 7.084, 9.172], [7.428, 5.291, 15.115], [2.091, 0.312, 12.882], [7.334, 3.72, 14.755], [0.138, 4.443, 10.179], [6.258, 6.994, 12.835], [7.336, 3.572, 13.086], [10.126, 9.826, 12.664], [3.985, 4.706, 6.541], [7.483, 9.358, 12.679], [2.123, 0.939, 11.38], [5.349, 4.508, 5.615], [6.988, 3.467, 7.449], [8.8, 10.492, 10.577], [1.228, 2.323, 11.428], [10.188, 5.199, 8.854], [9.614, 4.097, 7.815], [1.173, 9.019, 14.61], [8.946, 6.193, 9.138], [3.477, 3.138, 6.779], [1.824, 5.096, 11.951], [4.702, 2.614, 8.861], [8.522, 2.753, 12.299], [0.773, 10.276, 13.692], [4.021, 2.868, 10.28], [4.295, 1.884, 7.476], [8.662, 10.325, 12.181], [2.595, 9.152, 6.431], [4.532, 5.652, 7.791], [8.241, 4.316, 5.483], [0.747, 9.041, 8.35], [2.679, 3.714, 9.901], [2.474, 6.592, 11.696], [8.234, 7.473, 11.171], [2.554, 7.304, 13.166], [8.18, 1.117, 6.444], [0.695, 7.567, 6.072], [9.844, 1.242, 8.454], [0.072, 10.287, 6.251], [0.232, 5.026, 5.602], [1.629, 10.264, 10.401], [2.716, 5.594, 6.016], [6.854, 4.629, 6.297], [5.634, 1.477, 6.664], [7.288, 1.22, 8.855], [4.742, 5.088, 13.575], [9.772, 1.103, 6.802], [7.703, 7.738, 12.68], [5.046, 8.304, 7.244], [3.22, 8.6, 8.973], [6.948, 5.249, 10.831], [7.64, 6.477, 10.044], [6.85, 6.189, 6.807], [1.753, 8.834, 9.636], [0.929, 5.877, 8.03], [10.278, 2.436, 6.004], [1.986, 7.632, 14.639], [7.044, 1.832, 7.359], [4.49, 6.997, 18.886], [3.244, 3.469, 22.772], [5.793, 5.35, 19.177], [1.996, 6.961, 24.358], [6.099, 5.215, 24.782], [7.211, 8.84, 20.449], [3.322, 10.506, 20.536], [0.849, 5.212, 24.784], [1.996, 3.463, 24.358], [4.24, 1.713, 21.217], [8.494, 3.462, 22.772], [9.688, 8.704, 21.121], [9.404, 3.385, 19.114], [9.907, 8.711, 23.254], [7.246, 3.463, 24.358], [9.904, 3.316, 12.976], [3.243, 3.422, 20.464], [0.851, 8.712, 24.778], [4.658, 8.715, 23.254], [5.773, 10.465, 22.968], [4.214, 3.938, 18.795], [0.483, 5.095, 19.296], [1.332, 3.22, 19.898], [0.851, 1.714, 24.781], [8.493, 6.966, 22.771], [9.654, 1.69, 21.165], [3.132, 1.595, 19.151], [2.683, 0.702, 17.506], [3.292, 5.217, 24.73], [8.43, 6.925, 20.511], [0.522, 6.96, 22.968], [1.958, 6.127, 17.914], [4.319, 8.77, 21.148], [3.619, 4.596, 16.174], [8.225, 10.549, 20.736], [3.8, 9.684, 18.516], [0.524, 3.464, 22.968], [3.242, 10.462, 22.77], [1.331, 10.6, 20.147], [9.908, 5.211, 23.255], [7.194, 5.036, 20.589], [1.355, 9.222, 17.588], [10.635, 1.752, 19.217], [9.391, 10.481, 19.062], [8.543, 1.717, 24.73], [1.994, 10.462, 24.355], [2.846, 7.894, 17.776], [7.164, 1.684, 20.396], [2.095, 5.391, 20.512], [9.908, 1.714, 23.254], [6.1, 1.713, 24.783], [7.244, 6.964, 24.357], [8.254, 3.324, 20.712], [3.293, 8.713, 24.728], [3.399, 6.906, 20.73], [3.292, 1.715, 24.723], [2.048, 8.052, 19.831], [8.54, 5.214, 24.726], [4.658, 5.215, 23.255], [9.71, 5.241, 21.045], [8.543, 8.714, 24.73], [8.492, 10.465, 22.772], [0.302, 8.954, 19.359], [5.772, 3.464, 22.969], [3.243, 6.964, 22.771], [6.101, 8.716, 24.781], [3.956, 1.82, 16.523], [0.52, 10.462, 22.968], [6.312, 4.338, 17.584], [4.66, 1.713, 23.252], [7.246, 10.464, 24.359], [5.772, 6.966, 22.967], [9.953, 7.014, 19.139], [0.269, 0.969, 14.641], [4.787, 3.465, 16.967], [0.299, 4.496, 17.28], [10.346, 2.733, 14.654], [7.205, 6.817, 18.834], [6.211, 8.789, 18.461], [1.367, 3.638, 14.999], [8.312, 1.242, 12.859], [3.985, 3.026, 13.921], [1.038, 6.415, 15.191], [4.578, 5.19, 21.052], [3.164, 7.804, 15.762], [5.388, 5.431, 11.845], [5.533, 6.565, 14.969], [0.925, 1.537, 17.451], [1.675, 4.992, 16.293], [5.909, 3.107, 15.28], [9.101, 6.656, 15.816], [8.672, 3.017, 15.373]]}, "run_times": ["melt and quench of 2 cells with the learned potential PET-MAD, 64 runs (164 atoms): 3,334 to 6,077 s each on 4 vCPUs (AMD EPYC).", "r²SCAN relaxation, 127 runs (164 atoms): 115 to 1,108 s each on 16 vCPUs (AMD EPYC, Intel Xeon).", "HSE06 single point, 4 runs (164 atoms): 477 to 693 s each on 16 vCPUs (AMD EPYC)."]}